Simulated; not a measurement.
{"formula": "MgNiSi", "space_group": "Pnma", "property": "relaxed structure and formation energy", "method": {"name": "r²SCAN", "program": "dft", "known_error": "On alloys and other crystals with few anions or none in our tests, it missed measured formation enthalpies by 0.05 eV per atom and volumes by 1.5% on average. Its competing phases and elements may have used one too. Put on one zero, their energies agreed within 0.13 meV per atom in nine of ten, but about one magnetic run in fifty ended in another state."}, "notes": ["A learned potential took the relaxation's first steps, and DFT finished it. No distortion of lower symmetry was looked for, except any that an order of spins or orbitals brings, so the crystal may be unstable against one.", "The hull is built from a list of measured and predicted phases of these elements, in the same method. Most of those were relaxed by a learned potential and then loosely by DFT, which in a few left the potential's cell as it was.", "In our tests the cohesive energies of 22 transition metals missed by 0.4 eV per atom on average, and a compound carries its elements' errors in proportion.", "The states at the Fermi level are averaged over about 0.1 eV.", "The formation energy is relative to hcp Mg, ferromagnetic fcc Ni and diamond Si.", "Our list of phases has no other structure of this formula, so none was compared."], "values": {"formation_energy_eV_per_atom": -0.431, "energy_above_hull_meV_per_atom": 0, "cohesive_energy_eV_per_atom": 4.11, "band_gap_eV": 0.0, "states_at_fermi_level_per_eV_per_atom": 0.36, "unenhanced_sommerfeld_coefficient_mJ_per_K2_per_mol_of_atoms": 0.86, "density_g_per_cm3": 4.37, "volume_Å3_per_atom": 14.06, "magnetic_order": "none", "dimensions_of_bonding": 3, "is_polar": false, "nearest_neighbours_Å": {"Ni–Si": 2.31, "Mg–Ni": 2.69}, "neighbours": {"Mg": "6 Ni at 2.69 to 3.10 Å, 5 Si (2 at 2.72, 2 at 2.75 and 1 at 2.80 Å) and 4 Mg (2 at 3.19 and 2 at 3.29 Å) [1 more Si at 3.16 Å]", "Ni": "4 Si (1 at 2.31, 2 at 2.32 and 1 at 2.36 Å), 6 Mg at 2.69 to 3.10 Å and 2 Ni at 2.89 Å", "Si": "4 Ni (1 at 2.31, 2 at 2.32 and 1 at 2.36 Å) and 5 Mg (2 at 2.72, 2 at 2.75 and 1 at 2.80 Å) [1 more Mg at 3.16 Å]"}, "shortest_distances_of_other_pairs_Å": {"Si–Si": 3.62}, "lowest_mixture_of_other_formulas": [{"formula": "Mg3Ni2Si2", "space_group": "Pbcm", "share_of_atoms": 0.778, "formation_energy_eV_per_atom": -0.386, "structure_is_from": "Alexandria"}, {"formula": "NiSi", "space_group": "Pnma", "share_of_atoms": 0.222, "formation_energy_eV_per_atom": -0.475, "structure_is_from": "the Materials Project"}], "energy_above_that_mixture_meV_per_atom": -24}, "structure": {"cell": {"a": 6.351, "b": 3.957, "c": 6.715}, "sites": [["Mg", "4c", 0.0049, 0.25, 0.1858], ["Ni", "4c", 0.3461, 0.25, 0.9425], ["Si", "4c", 0.2036, 0.25, 0.6176]], "relaxed_in": "r²SCAN", "before_relaxation": {"source": "a calculated one from the Open Quantum Materials Database", "space_group": "Pnma", "cell": {"a": 6.373, "b": 3.981, "c": 6.748}, "sites": [["Mg", "4c", 0.0033, 0.25, 0.1846], ["Ni", "4c", 0.3439, 0.25, 0.9414], ["Si", "4c", 0.2037, 0.25, 0.6167]]}}, "notes_on_the_results": {"notes": ["The relaxed crystal is itself among the listed phases, one built by analogy with a form of MgNiGe.", "No lower state came from starting with parallel spins."]}, "run_times": {"relaxation_and_ground_state": ["The learned potential PET-OMat, first guess at the structure, which DFT may not use (12 atoms): 16 s on 4 vCPUs (Intel Xeon).", "r²SCAN single point, 4 runs (12 atoms): from 10 s (180 k-points, light settings) to 22 s (180 k-points, spin-polarised, light settings) on 4 vCPUs (AMD EPYC), summing to 65 s.", "r²SCAN single point (12 atoms, 540 k-points): 12 s on 16 vCPUs (AMD EPYC).", "r²SCAN relaxation (12 atoms, 224 k-points, 5 steps): 11 s on 16 vCPUs (AMD EPYC).", "r²SCAN single point with band energies (12 atoms, 240 k-points, bands at 238 k-points): 10 s on 16 vCPUs (AMD EPYC).", "Together these used 14 vCPU-minutes."]}}